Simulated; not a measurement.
{"formula": "Sc5InGa2", "space_group": "I4/mcm", "property": "magnetic moments under pressure", "method": {"name": "r²SCAN, from cells of slightly less and more volume with the shape and atoms relaxed, at 0 K", "program": "dft", "known_error": "In our tests of r²SCAN on three strongly magnetic metals, the net moment's fall with pressure was within 12% of the measured one in two of them, but three times too small in YFe₂, and in 29 crystals whose d ln m/d ln V was 1 or more, another meta-GGA found no magnetic order in half, and typically differed by a factor of two in the rest."}, "caution": "The crystal's structure or ground state is in some doubt; see the notes after the results.", "structure": {"cell": {"a": 7.28, "c": 13.215}, "sites": [["Sc", "4c", 0, 0, 0], ["Sc", "16l", 0.1656, 0.6656, 0.1424], ["In", "4a", 0, 0, 0.25], ["Ga", "8h", 0.3716, 0.8716, 0]], "relaxed_in": "r²SCAN", "starting_structure": "a calculated one from the Alexandria database"}, "values": {"log_moment_slope_with_log_volume": 1.64, "hydrostatic_bulk_modulus_GPa": 71.8}, "ground_state": {"method": "r²SCAN", "program": "dft", "energy_above_hull_meV_per_atom": 12, "magnetic_order": "ferromagnetic", "kind_of_order_is_decided_in_this_method": false}, "notes_on_the_results": {"notes": ["With 2% less and more volume (steps of 0.02 in ln V), and the shape and atoms relaxed, in the same magnetic order, the pressure changes by +1.50 and −1.38 GPa, which is a bulk modulus of 71.8 GPa. Each 1% of volume changes a by 0.27% and c by 0.46%.", "The integral of the spin density's size, which is 0.18 μB per atom, changes by −3.15% when squeezed and by +3.40% when stretched, so d ln m/d ln V is 1.64. The net moment changes by −0.037 and +0.040 μB per formula unit.", "The remaining notes are on the crystal's structure and ground state.", "The magnetic order is undecided, since the lowest states are too close to rank with confidence. DFT often gives a metal weak moments that the real one lacks, so this one's may not be real."]}, "run_times": {"this_property": ["r²SCAN relaxation in a fixed cell, 7 runs (16 atoms, 245 k-points, spin-polarised): from 35 s (1 step) to 95 s (4 steps) on 16 vCPUs (Intel Xeon), summing to 7.3 min."]}}